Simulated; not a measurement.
{"formula": "LaPd2Bi", "space_group": "P6_3/mmc", "property": "relaxed structure and formation energy", "method": {"name": "r²SCAN", "program": "dft", "known_error": "On compounds other than oxides and halides in our tests, it missed measured formation enthalpies by 0.06 eV per atom and volumes by 1.6% on average. Its competing phases and elements may have used any of our builds. Put on one zero, their energies agreed within 0.13 meV per atom in nine of ten, but about one magnetic run in fifty ended in another state."}, "notes": ["A learned potential took the relaxation's first steps, and DFT finished it. No distortion of lower symmetry was looked for, except any that an order of spins or orbitals brings, so the crystal may be unstable against one.", "The values with spin–orbit coupling rest on a further run, with no atom moved. All the others leave it out. In our tests on four compounds of Pb, formation energies lay 0.12 eV per atom below measured enthalpies on average without the coupling, and 0.03 below with it.", "The hull is built from a list of measured and predicted phases of these elements, in the same method. Most of those were relaxed by a learned potential and then loosely by DFT, which in a few left the potential's cell as it was.", "In our tests the cohesive energies of 22 transition metals missed by 0.4 eV per atom on average, and a compound carries its elements' errors in proportion.", "Without spin–orbit coupling, which lowers free atoms of Tl, Pb, Bi and Po, the cohesive energy is too high.", "The states at the Fermi level are averaged over about 0.1 eV.", "The formation energy is relative to double hcp La, fcc Pd (ferromagnetic in r²SCAN, unlike the real metal; the moments lower that metal by about 10 meV per Pd atom) and rhombohedral Bi."], "values": {"formation_energy_eV_per_atom": -0.796, "energy_above_hull_meV_per_atom": 85, "cohesive_energy_eV_per_atom": 4.4, "band_gap_eV": 0.0, "states_at_fermi_level_per_eV_per_atom": 0.44, "unenhanced_sommerfeld_coefficient_mJ_per_K2_per_mol_of_atoms": 1.04, "density_g_per_cm3": 10.13, "volume_Å3_per_atom": 22.98, "magnetic_order": "none", "formation_energy_with_spin_orbit_eV_per_atom": -0.77, "band_gap_with_spin_orbit_eV": 0.0, "states_at_fermi_level_with_spin_orbit_per_eV_per_atom": 0.47, "dimensions_of_bonding": 3, "is_polar": false, "nearest_neighbours_Å": {"Pd–Bi": 2.87, "La–Pd": 3.12}, "neighbours": {"La": "8 Pd (6 at 3.12 and 2 at 3.22 Å) and 6 Bi at 3.62 Å", "Pd": "3 Bi at 2.87 Å, 4 Pd (1 at 3.02 and 3 at 3.23 Å) and 4 La (3 at 3.12 and 1 at 3.22 Å)", "Bi": "6 Pd at 2.87 Å and 6 La at 3.62 Å"}, "lowest_mixture_of_other_formulas": [{"formula": "LaPdBi", "space_group": "F-43m", "share_of_atoms": 0.562, "formation_energy_eV_per_atom": -1.103, "structure_is_from": "the Materials Project"}, {"formula": "La2Pd9Bi", "space_group": "Amm2", "share_of_atoms": 0.375, "formation_energy_eV_per_atom": -0.647, "structure_is_from": "our own calculations"}, {"formula": "PdBi", "space_group": "P6_3/mmc", "share_of_atoms": 0.062, "formation_energy_eV_per_atom": -0.298, "structure_is_from": "the Materials Project"}], "energy_above_that_mixture_meV_per_atom": 85}, "structure": {"cell": {"a": 4.738, "c": 9.456}, "sites": [["La", "2c", "1/3", "2/3", 0.25], ["Pd", "4f", "1/3", "2/3", 0.5905], ["Bi", "2a", 0, 0, 0]], "relaxed_in": "r²SCAN", "before_relaxation": {"source": "a calculated one from the Alexandria database", "space_group": "P6_3/mmc", "cell": {"a": 4.777, "c": 9.456}, "sites": [["La", "2c", "1/3", "2/3", 0.25], ["Pd", "4f", "1/3", "2/3", 0.5919], ["Bi", "2a", 0, 0, 0]]}}, "notes_on_the_results": {"notes": ["Another structure of this formula, one built by analogy in space group Fm-3m, lies 44 meV per atom above the crystal.", "No lower state came from starting with parallel spins."]}, "run_times": {"relaxation_and_ground_state": ["The learned potential PET-MAD, first guess at the structure, which DFT may not use (8 atoms): 15 s on 4 vCPUs (AMD EPYC).", "r²SCAN single point, 5 runs (8 atoms): from 10 s (256 k-points, light settings) to 24 s (726 k-points) on 4 vCPUs (Intel Xeon), summing to 86 s.", "r²SCAN relaxation (8 atoms, 256 k-points, 5 steps): 24 s on 4 vCPUs (Intel Xeon).", "r²SCAN single point with band energies (8 atoms, 405 k-points, bands at 114 k-points): 41 s on 4 vCPUs (Intel Xeon).", "r²SCAN single point with density of states (8 atoms, 108 k-points, 864-point k-mesh for the density of states): 21 s on 4 vCPUs (Intel Xeon).", "r²SCAN+SOC single point with density of states (8 atoms, 108 k-points, 864-point k-mesh for the density of states): 9 s on 16 vCPUs (AMD EPYC).", "Together these used 15 vCPU-minutes."]}}